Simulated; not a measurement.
{"formula": "Ba4SbSe2Br", "space_group": "I4/mmm", "property": "effective masses", "method": {"name": "r²SCAN+rVV10 without spin–orbit coupling or phonons, as the bare bands' conductivity masses, averaged over each edge's carriers at 300 K", "program": "The DFT code and BoltzTraP2 26.3.1", "known_error": "In our tests against HSE06 with spin–orbit coupling, r²SCAN's mean masses were 8% off for the electrons of 12 semiconductors and 13% off for the holes of nine, which were mostly too light."}, "notes": ["A carrier's mass is the harmonic mean over directions.", "The distance to the next band is the least at one k-point, among the states within 0.1 eV of the edge.", "Spin–orbit coupling on its heavy atoms can change the masses markedly.", "Spin–orbit coupling splits a degenerate valence top, and can make the holes' density-of-states mass lighter.", "Coordinates of k are in the reciprocal axes of the conventional cell.", "The remaining notes are on the crystal's structure and ground state.", "Without spin–orbit coupling, a narrow gap in r²SCAN+rVV10 of a compound of Sb, Te, Hg or Tl can be too wide as well as too narrow.", "With spin–orbit coupling a gap in r²SCAN+rVV10 is usually too narrow, so it needn't be nearer the real one than the gap without."], "structure": {"cell": {"a": 6.749, "c": 13.541}, "sites": [["Ba", "4c", 0, 0.5, 0], ["Ba", "4e", 0, 0, 0.2461], ["Sb", "2a", 0, 0, 0], ["Se", "4d", 0, 0.5, 0.25], ["Br", "2b", 0, 0, 0.5]], "relaxed_in": "r²SCAN+rVV10", "starting_structure": "a calculated one from the Alexandria database"}, "values": {"electron_mass_mₑ": 0.38, "electron_masses_by_direction_mₑ": {"in the ab plane": 0.34, "along c": 0.51}, "electron_density_of_states_mass_mₑ": 0.64, "effective_density_of_conduction_states_at_300_K_per_cm3": 1.3e+19, "conduction_bottom_at": "Γ", "distance_to_the_next_conduction_band_eV": 0.0, "hole_mass_mₑ": 0.43, "hole_masses_by_direction_mₑ": {"in the ab plane": 0.33, "along c": 0.99}, "hole_density_of_states_mass_mₑ": 0.73, "effective_density_of_valence_states_at_300_K_per_cm3": 1.6e+19, "valence_top_at": "zone-boundary point k = (0, 0, 1)", "distance_to_the_next_valence_band_eV": 0.0}, "ground_state": {"method": "r²SCAN+rVV10", "program": "dft", "energy_above_hull_meV_per_atom": 34, "magnetic_order": "none"}, "notes_on_the_results": {"notes": ["Two bands meet at the valence top, to within 5 meV."]}, "run_times": {"this_property": ["r²SCAN+rVV10 single point with band energies (8 atoms, 75 k-points, bands at 27 k-points): 16 s on 4 vCPUs (Intel Xeon).", "r²SCAN+rVV10 single point with band energies, 5 runs (8 atoms, 75 k-points): from 13 s (bands at 87 k-points) to 21 s (bands at 320 k-points) on 16 vCPUs (Intel Xeon), summing to 84 s.", "BoltzTraP2, band interpolation and Boltzmann transport (8 atoms, 6 bands, 545 irreducible k-points): 9 s on 4 vCPUs (AMD EPYC).", "Together these used 24 vCPU-minutes."]}}